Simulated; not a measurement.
{"series": "H at one Si vacancy (at Si94, a vacancy of Si) in a stack of Si₄O₅N₂ on Si(001), by the number of passivating atoms", "what_changes": "the number of passivating atoms", "about": "These values are gathered from the members' own records, and the series may have further members that aren't given here. A pair of members is compared in the methods that have both. The methods disagree on it if two put it in opposite orders, each by more than any stated margin, and it's otherwise too close to tell if one is within that margin. Signs are counted likewise. A percentage is null where the mean size is within the margin. Agreement between methods doesn't show that they're right.", "quantities": [{"quantity": "the binding energy against the free atoms or radicals, in eV, with the Fermi level at mid-gap in Si", "methods_and_checks": ["Plane-wave PAW DFT, with waves that fade out about a cutoff of 510 eV and end at 561, the one k-point (¼, ¼, ¼) and 0.01 eV of Gaussian smearing. The meta-GGA r²SCAN and the screened hybrid HSE06 each relaxed all the atoms, at a fixed lattice. The learned potential PET-MAD proposed the forms. Each defect is in its lowest held charge, and a group such as OH is whole unless a note says otherwise. A layer's band edges are calculated apart, in the same functional on a k-mesh, and lined up by the potential at its inner atoms. They are the bulk material's, and lack a thin layer's confinement, though a monolayer's are those of the lone sheet. A crystal's have r²SCAN's shift from spin–orbit coupling, which nothing else has, and a glass's lie in the tails of its bands. Against 10 measured activation energies of H₂'s reaction with dangling bonds and of the H's loss, with zero-point terms, HSE06 was 0.35 eV off on average (16% of their size). That missed our marks, but beat predicting no change between like cases. The others' mean misses were: HISS 0.36 eV (17%), r²SCAN 0.39 eV (18%). At the Si and Ge of a channel, its barriers counted from H₂ in the gas were on average 0.33 eV too low (21%), and its energies to free an H atom 0.48 eV too high (18%). Some of the measured barriers count from H₂ dissolved in the oxide, which could move that first error by 0.1 eV (6%) either way. Those are all in Si, SiGe, SiC or SiO₂, and no other material's, passivant's or step's energy was checked. r²SCAN's anharmonic X–H stretches were on average 2.6% from 12 measured ones, some of them on free surfaces. That failed our check, as it did no better between like cases than predicting no change. Against 10 measured levels of dangling bonds at Si and SiC under SiO₂, HSE06 was 0.58 eV off on average (28% of the gap). That failed our check, as it did no better between like cases than predicting no change. On Si its +1/0 levels were on average 0.31 eV too low (28%), and its 0/−1 levels 0.13 eV too high (12%). On SiC those of a C adatom over a second-layer C, which may not be the measured centre, were 2.01 eV too high (62%). Against 46 measured levels of main-group defects in bulk crystals, placed in the middle of such stacks' channels, HSE06 gave a value for 43, and was 0.13 eV off on average (7% of the gap). That missed our marks, but beat predicting no change between like cases. Against 24 measured levels of transition metals placed likewise, HSE06 was 0.18 eV off on average (13% of the gap). That passed our check. Against 9 measured levels in insulators, which are less surely assigned, HSE06 gave a value for 7, and was 0.54 eV off on average (8% of the insulator's calculated gap), mostly too low. That missed our marks, but beat predicting no change between like cases. Against 36 measured valence offsets at insulators, HSE06 was 0.73 eV off on average (36% of their size), mostly too low. That missed our marks, but beat predicting no change between like cases. HSE06's isotropic hyperfine couplings were a median of 22% from 9 measured ones. That missed our marks, but beat predicting no change between like cases."], "members": [{"member": "H", "note": "Bare: In HSE06's charge −3 every held start rebonded, so that the defect left the site at which it was made, or spread into the glass. A level to a charge that stayed includes that rearrangement, which needn't be undone when the carrier returns. Bare: In r²SCAN charge +2 lies 0.63 eV lower, by its relaxation alone, once the defect has moved to a site nearby, which isn't counted here. Bare: In r²SCAN charge +1 lies 0.58 eV lower, by its relaxation alone, once the defect has moved to a site nearby, which isn't counted here. Bare: In r²SCAN charge 0 lies 0.37 eV lower, by its relaxation alone, once the defect has moved to a site nearby, which isn't counted here. Bare: In r²SCAN charge −1 lies 0.28 eV lower, by its relaxation alone, once the defect has moved to a site nearby, which isn't counted here. Bare: In r²SCAN charge −2 lies 0.20 eV lower, by its relaxation alone, once the defect has moved to a site nearby, which isn't counted here. Bare: In charge −2 the atoms ended in different forms in HSE06 and r²SCAN, so part of their difference is one of structure.", "HSE06": 3.28, "HISS": 3.36, "r²SCAN": 3.29}, {"member": "2 H", "note": "Bare: In HSE06's charge −3 every held start rebonded, so that the defect left the site at which it was made, or spread into the glass. A level to a charge that stayed includes that rearrangement, which needn't be undone when the carrier returns. Bare: In r²SCAN charge +2 lies 0.62 eV lower, by its relaxation alone, once the defect has moved to a site nearby, which isn't counted here. Bare: In r²SCAN charge +1 lies 0.54 eV lower, by its relaxation alone, once the defect has moved to a site nearby, which isn't counted here. Bare: In r²SCAN charge 0 lies 0.37 eV lower, by its relaxation alone, once the defect has moved to a site nearby, which isn't counted here. Bare: In r²SCAN charge −1 lies 0.28 eV lower, by its relaxation alone, once the defect has moved to a site nearby, which isn't counted here. Bare: In r²SCAN charge −2 lies 0.19 eV lower, by its relaxation alone, once the defect has moved to a site nearby, which isn't counted here. Bare: In charge −2 the atoms ended in different forms in HSE06 and r²SCAN, so part of their difference is one of structure.", "HSE06": 6.5, "HISS": 6.65, "r²SCAN": 6.51}, {"member": "3 H", "note": "Bare: In HSE06's charge −3 every held start rebonded, so that the defect left the site at which it was made, or spread into the glass. A level to a charge that stayed includes that rearrangement, which needn't be undone when the carrier returns. Bare: In r²SCAN charge +2 lies 0.63 eV lower, by its relaxation alone, once the defect has moved to a site nearby, which isn't counted here. Bare: In r²SCAN charge +1 lies 0.58 eV lower, by its relaxation alone, once the defect has moved to a site nearby, which isn't counted here. Bare: In r²SCAN charge 0 lies 0.37 eV lower, by its relaxation alone, once the defect has moved to a site nearby, which isn't counted here. Bare: In r²SCAN charge −1 lies 0.28 eV lower, by its relaxation alone, once the defect has moved to a site nearby, which isn't counted here. Bare: In r²SCAN charge −2 lies 0.20 eV lower, by its relaxation alone, once the defect has moved to a site nearby, which isn't counted here. Bare: In charge −2 the atoms ended in different forms in HSE06 and r²SCAN, so part of their difference is one of structure.", "HSE06": 9.48, "HISS": 9.92, "r²SCAN": 9.58}, {"member": "4 H", "note": "Bare: In HSE06's charge −3 every held start rebonded, so that the defect left the site at which it was made, or spread into the glass. A level to a charge that stayed includes that rearrangement, which needn't be undone when the carrier returns. Bare: In r²SCAN charge +2 lies 0.63 eV lower, by its relaxation alone, once the defect has moved to a site nearby, which isn't counted here. Bare: In r²SCAN charge +1 lies 0.58 eV lower, by its relaxation alone, once the defect has moved to a site nearby, which isn't counted here. Bare: In r²SCAN charge 0 lies 0.37 eV lower, by its relaxation alone, once the defect has moved to a site nearby, which isn't counted here. Bare: In r²SCAN charge −1 lies 0.28 eV lower, by its relaxation alone, once the defect has moved to a site nearby, which isn't counted here. Bare: In r²SCAN charge −2 lies 0.20 eV lower, by its relaxation alone, once the defect has moved to a site nearby, which isn't counted here. Bare: In charge −2 the atoms ended in different forms in HSE06 and r²SCAN, so part of their difference is one of structure.", "HSE06": 12.64, "HISS": 13.15, "r²SCAN": 12.73}], "agreement": {"margin": 0.05, "all methods": {"on_each_member's_sign": {"agree": 4, "disagree": 0}, "on_each_pair's_order": {"agree": 6, "disagree": 0}}, "HISS against HSE06": {"on_each_member's_sign": {"agree": 4, "disagree": 0}, "on_each_pair's_order": {"agree": 6, "disagree": 0}, "mean_difference": 0.295, "mean_absolute_difference_as_percent_of_the_mean_size": 3.7, "mean_absolute_difference_in_changes_between_members_as_percent_of_their_mean_size": 5.1}, "r²SCAN against HSE06": {"on_each_member's_sign": {"agree": 4, "disagree": 0}, "on_each_pair's_order": {"agree": 6, "disagree": 0}, "mean_difference": 0.0525, "mean_absolute_difference_as_percent_of_the_mean_size": 0.7, "mean_absolute_difference_in_changes_between_members_as_percent_of_their_mean_size": 1.1}}}, {"quantity": "the energy that passivation takes up, in eV, with atoms exchanged with their elements and the Fermi level at mid-gap in Si", "methods_and_checks": ["Plane-wave PAW DFT, with waves that fade out about a cutoff of 510 eV and end at 561, the one k-point (¼, ¼, ¼) and 0.01 eV of Gaussian smearing. The meta-GGA r²SCAN and the screened hybrid HSE06 each relaxed all the atoms, at a fixed lattice. The learned potential PET-MAD proposed the forms. Each defect is in its lowest held charge, and a group such as OH is whole unless a note says otherwise. A layer's band edges are calculated apart, in the same functional on a k-mesh, and lined up by the potential at its inner atoms. They are the bulk material's, and lack a thin layer's confinement, though a monolayer's are those of the lone sheet. A crystal's have r²SCAN's shift from spin–orbit coupling, which nothing else has, and a glass's lie in the tails of its bands. Against 10 measured activation energies of H₂'s reaction with dangling bonds and of the H's loss, with zero-point terms, HSE06 was 0.35 eV off on average (16% of their size). That missed our marks, but beat predicting no change between like cases. The others' mean misses were: HISS 0.36 eV (17%), r²SCAN 0.39 eV (18%). At the Si and Ge of a channel, its barriers counted from H₂ in the gas were on average 0.33 eV too low (21%), and its energies to free an H atom 0.48 eV too high (18%). Some of the measured barriers count from H₂ dissolved in the oxide, which could move that first error by 0.1 eV (6%) either way. Those are all in Si, SiGe, SiC or SiO₂, and no other material's, passivant's or step's energy was checked. r²SCAN's anharmonic X–H stretches were on average 2.6% from 12 measured ones, some of them on free surfaces. That failed our check, as it did no better between like cases than predicting no change. Against 10 measured levels of dangling bonds at Si and SiC under SiO₂, HSE06 was 0.58 eV off on average (28% of the gap). That failed our check, as it did no better between like cases than predicting no change. On Si its +1/0 levels were on average 0.31 eV too low (28%), and its 0/−1 levels 0.13 eV too high (12%). On SiC those of a C adatom over a second-layer C, which may not be the measured centre, were 2.01 eV too high (62%). Against 46 measured levels of main-group defects in bulk crystals, placed in the middle of such stacks' channels, HSE06 gave a value for 43, and was 0.13 eV off on average (7% of the gap). That missed our marks, but beat predicting no change between like cases. Against 24 measured levels of transition metals placed likewise, HSE06 was 0.18 eV off on average (13% of the gap). That passed our check. Against 9 measured levels in insulators, which are less surely assigned, HSE06 gave a value for 7, and was 0.54 eV off on average (8% of the insulator's calculated gap), mostly too low. That missed our marks, but beat predicting no change between like cases. Against 36 measured valence offsets at insulators, HSE06 was 0.73 eV off on average (36% of their size), mostly too low. That missed our marks, but beat predicting no change between like cases. HSE06's isotropic hyperfine couplings were a median of 22% from 9 measured ones. That missed our marks, but beat predicting no change between like cases."], "members": [{"member": "H", "note": "Bare: In HSE06's charge −3 every held start rebonded, so that the defect left the site at which it was made, or spread into the glass. A level to a charge that stayed includes that rearrangement, which needn't be undone when the carrier returns. Bare: In r²SCAN charge +2 lies 0.63 eV lower, by its relaxation alone, once the defect has moved to a site nearby, which isn't counted here. Bare: In r²SCAN charge +1 lies 0.58 eV lower, by its relaxation alone, once the defect has moved to a site nearby, which isn't counted here. Bare: In r²SCAN charge 0 lies 0.37 eV lower, by its relaxation alone, once the defect has moved to a site nearby, which isn't counted here. Bare: In r²SCAN charge −1 lies 0.28 eV lower, by its relaxation alone, once the defect has moved to a site nearby, which isn't counted here. Bare: In r²SCAN charge −2 lies 0.20 eV lower, by its relaxation alone, once the defect has moved to a site nearby, which isn't counted here. Bare: In charge −2 the atoms ended in different forms in HSE06 and r²SCAN, so part of their difference is one of structure.", "HSE06": -1.01, "HISS": -1.1, "r²SCAN": -0.95}, {"member": "2 H", "note": "Bare: In HSE06's charge −3 every held start rebonded, so that the defect left the site at which it was made, or spread into the glass. A level to a charge that stayed includes that rearrangement, which needn't be undone when the carrier returns. Bare: In r²SCAN charge +2 lies 0.62 eV lower, by its relaxation alone, once the defect has moved to a site nearby, which isn't counted here. Bare: In r²SCAN charge +1 lies 0.54 eV lower, by its relaxation alone, once the defect has moved to a site nearby, which isn't counted here. Bare: In r²SCAN charge 0 lies 0.37 eV lower, by its relaxation alone, once the defect has moved to a site nearby, which isn't counted here. Bare: In r²SCAN charge −1 lies 0.28 eV lower, by its relaxation alone, once the defect has moved to a site nearby, which isn't counted here. Bare: In r²SCAN charge −2 lies 0.19 eV lower, by its relaxation alone, once the defect has moved to a site nearby, which isn't counted here. Bare: In charge −2 the atoms ended in different forms in HSE06 and r²SCAN, so part of their difference is one of structure.", "HSE06": -1.97, "HISS": -2.13, "r²SCAN": -1.84}, {"member": "3 H", "note": "Bare: In HSE06's charge −3 every held start rebonded, so that the defect left the site at which it was made, or spread into the glass. A level to a charge that stayed includes that rearrangement, which needn't be undone when the carrier returns. Bare: In r²SCAN charge +2 lies 0.63 eV lower, by its relaxation alone, once the defect has moved to a site nearby, which isn't counted here. Bare: In r²SCAN charge +1 lies 0.58 eV lower, by its relaxation alone, once the defect has moved to a site nearby, which isn't counted here. Bare: In r²SCAN charge 0 lies 0.37 eV lower, by its relaxation alone, once the defect has moved to a site nearby, which isn't counted here. Bare: In r²SCAN charge −1 lies 0.28 eV lower, by its relaxation alone, once the defect has moved to a site nearby, which isn't counted here. Bare: In r²SCAN charge −2 lies 0.20 eV lower, by its relaxation alone, once the defect has moved to a site nearby, which isn't counted here. Bare: In charge −2 the atoms ended in different forms in HSE06 and r²SCAN, so part of their difference is one of structure.", "HSE06": -2.69, "HISS": -3.13, "r²SCAN": -2.57}, {"member": "4 H", "note": "Bare: In HSE06's charge −3 every held start rebonded, so that the defect left the site at which it was made, or spread into the glass. A level to a charge that stayed includes that rearrangement, which needn't be undone when the carrier returns. Bare: In r²SCAN charge +2 lies 0.63 eV lower, by its relaxation alone, once the defect has moved to a site nearby, which isn't counted here. Bare: In r²SCAN charge +1 lies 0.58 eV lower, by its relaxation alone, once the defect has moved to a site nearby, which isn't counted here. Bare: In r²SCAN charge 0 lies 0.37 eV lower, by its relaxation alone, once the defect has moved to a site nearby, which isn't counted here. Bare: In r²SCAN charge −1 lies 0.28 eV lower, by its relaxation alone, once the defect has moved to a site nearby, which isn't counted here. Bare: In r²SCAN charge −2 lies 0.20 eV lower, by its relaxation alone, once the defect has moved to a site nearby, which isn't counted here. Bare: In charge −2 the atoms ended in different forms in HSE06 and r²SCAN, so part of their difference is one of structure.", "HSE06": -3.58, "HISS": -4.1, "r²SCAN": -3.39}], "agreement": {"margin": 0.05, "all methods": {"on_each_member's_sign": {"agree": 4, "disagree": 0}, "on_each_pair's_order": {"agree": 6, "disagree": 0}}, "HISS against HSE06": {"on_each_member's_sign": {"agree": 4, "disagree": 0}, "on_each_pair's_order": {"agree": 6, "disagree": 0}, "mean_difference": -0.302, "mean_absolute_difference_as_percent_of_the_mean_size": 13.1, "mean_absolute_difference_in_changes_between_members_as_percent_of_their_mean_size": 18.6}, "r²SCAN against HSE06": {"on_each_member's_sign": {"agree": 4, "disagree": 0}, "on_each_pair's_order": {"agree": 6, "disagree": 0}, "mean_difference": 0.125, "mean_absolute_difference_as_percent_of_the_mean_size": 5.4, "mean_absolute_difference_in_changes_between_members_as_percent_of_their_mean_size": 4.7}}}, {"quantity": "the level +1/0 with the passivant, in eV over the valence edge of Si", "methods_and_checks": ["Plane-wave PAW DFT, with waves that fade out about a cutoff of 510 eV and end at 561, the one k-point (¼, ¼, ¼) and 0.01 eV of Gaussian smearing. The meta-GGA r²SCAN and the screened hybrid HSE06 each relaxed all the atoms, at a fixed lattice. The learned potential PET-MAD proposed the forms. Each defect is in its lowest held charge, and a group such as OH is whole unless a note says otherwise. A layer's band edges are calculated apart, in the same functional on a k-mesh, and lined up by the potential at its inner atoms. They are the bulk material's, and lack a thin layer's confinement, though a monolayer's are those of the lone sheet. A crystal's have r²SCAN's shift from spin–orbit coupling, which nothing else has, and a glass's lie in the tails of its bands. Against 10 measured activation energies of H₂'s reaction with dangling bonds and of the H's loss, with zero-point terms, HSE06 was 0.35 eV off on average (16% of their size). That missed our marks, but beat predicting no change between like cases. The others' mean misses were: HISS 0.36 eV (17%), r²SCAN 0.39 eV (18%). At the Si and Ge of a channel, its barriers counted from H₂ in the gas were on average 0.33 eV too low (21%), and its energies to free an H atom 0.48 eV too high (18%). Some of the measured barriers count from H₂ dissolved in the oxide, which could move that first error by 0.1 eV (6%) either way. Those are all in Si, SiGe, SiC or SiO₂, and no other material's, passivant's or step's energy was checked. r²SCAN's anharmonic X–H stretches were on average 2.6% from 12 measured ones, some of them on free surfaces. That failed our check, as it did no better between like cases than predicting no change. Against 10 measured levels of dangling bonds at Si and SiC under SiO₂, HSE06 was 0.58 eV off on average (28% of the gap). That failed our check, as it did no better between like cases than predicting no change. On Si its +1/0 levels were on average 0.31 eV too low (28%), and its 0/−1 levels 0.13 eV too high (12%). On SiC those of a C adatom over a second-layer C, which may not be the measured centre, were 2.01 eV too high (62%). Against 46 measured levels of main-group defects in bulk crystals, placed in the middle of such stacks' channels, HSE06 gave a value for 43, and was 0.13 eV off on average (7% of the gap). That missed our marks, but beat predicting no change between like cases. Against 24 measured levels of transition metals placed likewise, HSE06 was 0.18 eV off on average (13% of the gap). That passed our check. Against 9 measured levels in insulators, which are less surely assigned, HSE06 gave a value for 7, and was 0.54 eV off on average (8% of the insulator's calculated gap), mostly too low. That missed our marks, but beat predicting no change between like cases. Against 36 measured valence offsets at insulators, HSE06 was 0.73 eV off on average (36% of their size), mostly too low. That missed our marks, but beat predicting no change between like cases. HSE06's isotropic hyperfine couplings were a median of 22% from 9 measured ones. That missed our marks, but beat predicting no change between like cases."], "members": [{"member": "H", "note": "Bare: In HSE06's charge −3 every held start rebonded, so that the defect left the site at which it was made, or spread into the glass. A level to a charge that stayed includes that rearrangement, which needn't be undone when the carrier returns. Bare: In r²SCAN charge +2 lies 0.63 eV lower, by its relaxation alone, once the defect has moved to a site nearby, which isn't counted here. Bare: In r²SCAN charge +1 lies 0.58 eV lower, by its relaxation alone, once the defect has moved to a site nearby, which isn't counted here. Bare: In r²SCAN charge 0 lies 0.37 eV lower, by its relaxation alone, once the defect has moved to a site nearby, which isn't counted here. Bare: In r²SCAN charge −1 lies 0.28 eV lower, by its relaxation alone, once the defect has moved to a site nearby, which isn't counted here. Bare: In r²SCAN charge −2 lies 0.20 eV lower, by its relaxation alone, once the defect has moved to a site nearby, which isn't counted here. Bare: In charge −2 the atoms ended in different forms in HSE06 and r²SCAN, so part of their difference is one of structure.", "HSE06": 0.1, "HISS": 0.21, "TASK": -0.16, "r²SCAN": -0.08}, {"member": "2 H", "note": "Bare: In HSE06's charge −3 every held start rebonded, so that the defect left the site at which it was made, or spread into the glass. A level to a charge that stayed includes that rearrangement, which needn't be undone when the carrier returns. Bare: In r²SCAN charge +2 lies 0.62 eV lower, by its relaxation alone, once the defect has moved to a site nearby, which isn't counted here. Bare: In r²SCAN charge +1 lies 0.54 eV lower, by its relaxation alone, once the defect has moved to a site nearby, which isn't counted here. Bare: In r²SCAN charge 0 lies 0.37 eV lower, by its relaxation alone, once the defect has moved to a site nearby, which isn't counted here. Bare: In r²SCAN charge −1 lies 0.28 eV lower, by its relaxation alone, once the defect has moved to a site nearby, which isn't counted here. Bare: In r²SCAN charge −2 lies 0.19 eV lower, by its relaxation alone, once the defect has moved to a site nearby, which isn't counted here. Bare: In charge −2 the atoms ended in different forms in HSE06 and r²SCAN, so part of their difference is one of structure.", "HSE06": -0.15, "HISS": 0.12, "TASK": -0.44, "r²SCAN": -0.28}, {"member": "3 H", "note": "Bare: In HSE06's charge −3 every held start rebonded, so that the defect left the site at which it was made, or spread into the glass. A level to a charge that stayed includes that rearrangement, which needn't be undone when the carrier returns. Bare: In r²SCAN charge +2 lies 0.63 eV lower, by its relaxation alone, once the defect has moved to a site nearby, which isn't counted here. Bare: In r²SCAN charge +1 lies 0.58 eV lower, by its relaxation alone, once the defect has moved to a site nearby, which isn't counted here. Bare: In r²SCAN charge 0 lies 0.37 eV lower, by its relaxation alone, once the defect has moved to a site nearby, which isn't counted here. Bare: In r²SCAN charge −1 lies 0.28 eV lower, by its relaxation alone, once the defect has moved to a site nearby, which isn't counted here. Bare: In r²SCAN charge −2 lies 0.20 eV lower, by its relaxation alone, once the defect has moved to a site nearby, which isn't counted here. Bare: In charge −2 the atoms ended in different forms in HSE06 and r²SCAN, so part of their difference is one of structure.", "HSE06": 0.11, "HISS": 0.2, "TASK": -0.13, "r²SCAN": -0.09}], "agreement": {"margin": 0.05, "HISS against HSE06": {"on_each_member's_sign": {"agree": 2, "disagree": 1}, "on_each_pair's_order": {"agree": 2, "disagree": 0, "too_close_to_tell": 1}, "mean_difference": 0.157, "mean_absolute_difference_as_percent_of_the_mean_size": 130.6, "mean_absolute_difference_in_changes_between_members_as_percent_of_their_mean_size": 69.2}, "TASK against HSE06": {"on_each_member's_sign": {"agree": 1, "disagree": 2}, "on_each_pair's_order": {"agree": 2, "disagree": 0, "too_close_to_tell": 1}, "mean_difference": -0.263, "mean_absolute_difference_as_percent_of_the_mean_size": 219.4, "mean_absolute_difference_in_changes_between_members_as_percent_of_their_mean_size": 19.2}, "r²SCAN against HSE06": {"on_each_member's_sign": {"agree": 1, "disagree": 2}, "on_each_pair's_order": {"agree": 2, "disagree": 0, "too_close_to_tell": 1}, "mean_difference": -0.17, "mean_absolute_difference_as_percent_of_the_mean_size": 141.7, "mean_absolute_difference_in_changes_between_members_as_percent_of_their_mean_size": 26.9}}}, {"quantity": "the level 0/−1 with the passivant, in eV over the valence edge of Si", "methods_and_checks": ["Plane-wave PAW DFT, with waves that fade out about a cutoff of 510 eV and end at 561, the one k-point (¼, ¼, ¼) and 0.01 eV of Gaussian smearing. The meta-GGA r²SCAN and the screened hybrid HSE06 each relaxed all the atoms, at a fixed lattice. The learned potential PET-MAD proposed the forms. Each defect is in its lowest held charge, and a group such as OH is whole unless a note says otherwise. A layer's band edges are calculated apart, in the same functional on a k-mesh, and lined up by the potential at its inner atoms. They are the bulk material's, and lack a thin layer's confinement, though a monolayer's are those of the lone sheet. A crystal's have r²SCAN's shift from spin–orbit coupling, which nothing else has, and a glass's lie in the tails of its bands. Against 10 measured activation energies of H₂'s reaction with dangling bonds and of the H's loss, with zero-point terms, HSE06 was 0.35 eV off on average (16% of their size). That missed our marks, but beat predicting no change between like cases. The others' mean misses were: HISS 0.36 eV (17%), r²SCAN 0.39 eV (18%). At the Si and Ge of a channel, its barriers counted from H₂ in the gas were on average 0.33 eV too low (21%), and its energies to free an H atom 0.48 eV too high (18%). Some of the measured barriers count from H₂ dissolved in the oxide, which could move that first error by 0.1 eV (6%) either way. Those are all in Si, SiGe, SiC or SiO₂, and no other material's, passivant's or step's energy was checked. r²SCAN's anharmonic X–H stretches were on average 2.6% from 12 measured ones, some of them on free surfaces. That failed our check, as it did no better between like cases than predicting no change. Against 10 measured levels of dangling bonds at Si and SiC under SiO₂, HSE06 was 0.58 eV off on average (28% of the gap). That failed our check, as it did no better between like cases than predicting no change. On Si its +1/0 levels were on average 0.31 eV too low (28%), and its 0/−1 levels 0.13 eV too high (12%). On SiC those of a C adatom over a second-layer C, which may not be the measured centre, were 2.01 eV too high (62%). Against 46 measured levels of main-group defects in bulk crystals, placed in the middle of such stacks' channels, HSE06 gave a value for 43, and was 0.13 eV off on average (7% of the gap). That missed our marks, but beat predicting no change between like cases. Against 24 measured levels of transition metals placed likewise, HSE06 was 0.18 eV off on average (13% of the gap). That passed our check. Against 9 measured levels in insulators, which are less surely assigned, HSE06 gave a value for 7, and was 0.54 eV off on average (8% of the insulator's calculated gap), mostly too low. That missed our marks, but beat predicting no change between like cases. Against 36 measured valence offsets at insulators, HSE06 was 0.73 eV off on average (36% of their size), mostly too low. That missed our marks, but beat predicting no change between like cases. HSE06's isotropic hyperfine couplings were a median of 22% from 9 measured ones. That missed our marks, but beat predicting no change between like cases."], "members": [{"member": "H", "note": "Bare: In HSE06's charge −3 every held start rebonded, so that the defect left the site at which it was made, or spread into the glass. A level to a charge that stayed includes that rearrangement, which needn't be undone when the carrier returns. Bare: In r²SCAN charge +2 lies 0.63 eV lower, by its relaxation alone, once the defect has moved to a site nearby, which isn't counted here. Bare: In r²SCAN charge +1 lies 0.58 eV lower, by its relaxation alone, once the defect has moved to a site nearby, which isn't counted here. Bare: In r²SCAN charge 0 lies 0.37 eV lower, by its relaxation alone, once the defect has moved to a site nearby, which isn't counted here. Bare: In r²SCAN charge −1 lies 0.28 eV lower, by its relaxation alone, once the defect has moved to a site nearby, which isn't counted here. Bare: In r²SCAN charge −2 lies 0.20 eV lower, by its relaxation alone, once the defect has moved to a site nearby, which isn't counted here. Bare: In charge −2 the atoms ended in different forms in HSE06 and r²SCAN, so part of their difference is one of structure.", "HSE06": 0.73, "HISS": 1.08, "TASK": 0.56, "r²SCAN": 0.52}, {"member": "2 H", "note": "Bare: In HSE06's charge −3 every held start rebonded, so that the defect left the site at which it was made, or spread into the glass. A level to a charge that stayed includes that rearrangement, which needn't be undone when the carrier returns. Bare: In r²SCAN charge +2 lies 0.62 eV lower, by its relaxation alone, once the defect has moved to a site nearby, which isn't counted here. Bare: In r²SCAN charge +1 lies 0.54 eV lower, by its relaxation alone, once the defect has moved to a site nearby, which isn't counted here. Bare: In r²SCAN charge 0 lies 0.37 eV lower, by its relaxation alone, once the defect has moved to a site nearby, which isn't counted here. Bare: In r²SCAN charge −1 lies 0.28 eV lower, by its relaxation alone, once the defect has moved to a site nearby, which isn't counted here. Bare: In r²SCAN charge −2 lies 0.19 eV lower, by its relaxation alone, once the defect has moved to a site nearby, which isn't counted here. Bare: In charge −2 the atoms ended in different forms in HSE06 and r²SCAN, so part of their difference is one of structure.", "HSE06": 0.95, "HISS": 1.14, "TASK": 0.82, "r²SCAN": 0.67}, {"member": "3 H", "note": "Bare: In HSE06's charge −3 every held start rebonded, so that the defect left the site at which it was made, or spread into the glass. A level to a charge that stayed includes that rearrangement, which needn't be undone when the carrier returns. Bare: In r²SCAN charge +2 lies 0.63 eV lower, by its relaxation alone, once the defect has moved to a site nearby, which isn't counted here. Bare: In r²SCAN charge +1 lies 0.58 eV lower, by its relaxation alone, once the defect has moved to a site nearby, which isn't counted here. Bare: In r²SCAN charge 0 lies 0.37 eV lower, by its relaxation alone, once the defect has moved to a site nearby, which isn't counted here. Bare: In r²SCAN charge −1 lies 0.28 eV lower, by its relaxation alone, once the defect has moved to a site nearby, which isn't counted here. Bare: In r²SCAN charge −2 lies 0.20 eV lower, by its relaxation alone, once the defect has moved to a site nearby, which isn't counted here. Bare: In charge −2 the atoms ended in different forms in HSE06 and r²SCAN, so part of their difference is one of structure.", "HSE06": 0.92, "HISS": 1.26, "TASK": 0.85, "r²SCAN": 0.71}], "agreement": {"margin": 0.05, "HISS against HSE06": {"on_each_member's_sign": {"agree": 3, "disagree": 0}, "on_each_pair's_order": {"agree": 2, "disagree": 0, "too_close_to_tell": 1}, "mean_difference": 0.293, "mean_absolute_difference_as_percent_of_the_mean_size": 33.8, "mean_absolute_difference_in_changes_between_members_as_percent_of_their_mean_size": 72.7}, "TASK against HSE06": {"on_each_member's_sign": {"agree": 3, "disagree": 0}, "on_each_pair's_order": {"agree": 2, "disagree": 0, "too_close_to_tell": 1}, "mean_difference": -0.123, "mean_absolute_difference_as_percent_of_the_mean_size": 14.2, "mean_absolute_difference_in_changes_between_members_as_percent_of_their_mean_size": 45.5}, "r²SCAN against HSE06": {"on_each_member's_sign": {"agree": 3, "disagree": 0}, "on_each_pair's_order": {"agree": 2, "disagree": 0, "too_close_to_tell": 1}, "mean_difference": -0.233, "mean_absolute_difference_as_percent_of_the_mean_size": 26.9, "mean_absolute_difference_in_changes_between_members_as_percent_of_their_mean_size": 31.8}}}, {"quantity": "the level −1/−2 with the passivant, in eV over the valence edge of Si", "methods_and_checks": ["Plane-wave PAW DFT, with waves that fade out about a cutoff of 510 eV and end at 561, the one k-point (¼, ¼, ¼) and 0.01 eV of Gaussian smearing. The meta-GGA r²SCAN and the screened hybrid HSE06 each relaxed all the atoms, at a fixed lattice. The learned potential PET-MAD proposed the forms. Each defect is in its lowest held charge, and a group such as OH is whole unless a note says otherwise. A layer's band edges are calculated apart, in the same functional on a k-mesh, and lined up by the potential at its inner atoms. They are the bulk material's, and lack a thin layer's confinement, though a monolayer's are those of the lone sheet. A crystal's have r²SCAN's shift from spin–orbit coupling, which nothing else has, and a glass's lie in the tails of its bands. Against 10 measured activation energies of H₂'s reaction with dangling bonds and of the H's loss, with zero-point terms, HSE06 was 0.35 eV off on average (16% of their size). That missed our marks, but beat predicting no change between like cases. The others' mean misses were: HISS 0.36 eV (17%), r²SCAN 0.39 eV (18%). At the Si and Ge of a channel, its barriers counted from H₂ in the gas were on average 0.33 eV too low (21%), and its energies to free an H atom 0.48 eV too high (18%). Some of the measured barriers count from H₂ dissolved in the oxide, which could move that first error by 0.1 eV (6%) either way. Those are all in Si, SiGe, SiC or SiO₂, and no other material's, passivant's or step's energy was checked. r²SCAN's anharmonic X–H stretches were on average 2.6% from 12 measured ones, some of them on free surfaces. That failed our check, as it did no better between like cases than predicting no change. Against 10 measured levels of dangling bonds at Si and SiC under SiO₂, HSE06 was 0.58 eV off on average (28% of the gap). That failed our check, as it did no better between like cases than predicting no change. On Si its +1/0 levels were on average 0.31 eV too low (28%), and its 0/−1 levels 0.13 eV too high (12%). On SiC those of a C adatom over a second-layer C, which may not be the measured centre, were 2.01 eV too high (62%). Against 46 measured levels of main-group defects in bulk crystals, placed in the middle of such stacks' channels, HSE06 gave a value for 43, and was 0.13 eV off on average (7% of the gap). That missed our marks, but beat predicting no change between like cases. Against 24 measured levels of transition metals placed likewise, HSE06 was 0.18 eV off on average (13% of the gap). That passed our check. Against 9 measured levels in insulators, which are less surely assigned, HSE06 gave a value for 7, and was 0.54 eV off on average (8% of the insulator's calculated gap), mostly too low. That missed our marks, but beat predicting no change between like cases. Against 36 measured valence offsets at insulators, HSE06 was 0.73 eV off on average (36% of their size), mostly too low. That missed our marks, but beat predicting no change between like cases. HSE06's isotropic hyperfine couplings were a median of 22% from 9 measured ones. That missed our marks, but beat predicting no change between like cases."], "members": [{"member": "H", "note": "Bare: In HSE06's charge −3 every held start rebonded, so that the defect left the site at which it was made, or spread into the glass. A level to a charge that stayed includes that rearrangement, which needn't be undone when the carrier returns. Bare: In r²SCAN charge +2 lies 0.63 eV lower, by its relaxation alone, once the defect has moved to a site nearby, which isn't counted here. Bare: In r²SCAN charge +1 lies 0.58 eV lower, by its relaxation alone, once the defect has moved to a site nearby, which isn't counted here. Bare: In r²SCAN charge 0 lies 0.37 eV lower, by its relaxation alone, once the defect has moved to a site nearby, which isn't counted here. Bare: In r²SCAN charge −1 lies 0.28 eV lower, by its relaxation alone, once the defect has moved to a site nearby, which isn't counted here. Bare: In r²SCAN charge −2 lies 0.20 eV lower, by its relaxation alone, once the defect has moved to a site nearby, which isn't counted here. Bare: In charge −2 the atoms ended in different forms in HSE06 and r²SCAN, so part of their difference is one of structure.", "HSE06": 1.31, "HISS": 1.6, "TASK": 1.2, "r²SCAN": 1.01}, {"member": "2 H", "note": "Bare: In HSE06's charge −3 every held start rebonded, so that the defect left the site at which it was made, or spread into the glass. A level to a charge that stayed includes that rearrangement, which needn't be undone when the carrier returns. Bare: In r²SCAN charge +2 lies 0.62 eV lower, by its relaxation alone, once the defect has moved to a site nearby, which isn't counted here. Bare: In r²SCAN charge +1 lies 0.54 eV lower, by its relaxation alone, once the defect has moved to a site nearby, which isn't counted here. Bare: In r²SCAN charge 0 lies 0.37 eV lower, by its relaxation alone, once the defect has moved to a site nearby, which isn't counted here. Bare: In r²SCAN charge −1 lies 0.28 eV lower, by its relaxation alone, once the defect has moved to a site nearby, which isn't counted here. Bare: In r²SCAN charge −2 lies 0.19 eV lower, by its relaxation alone, once the defect has moved to a site nearby, which isn't counted here. Bare: In charge −2 the atoms ended in different forms in HSE06 and r²SCAN, so part of their difference is one of structure.", "HSE06": 1.4, "HISS": 1.76, "TASK": 1.37, "r²SCAN": 1.15}], "agreement": {"margin": 0.05, "HISS against HSE06": {"on_each_member's_sign": {"agree": 2, "disagree": 0}, "on_each_pair's_order": {"agree": 1, "disagree": 0}, "mean_difference": 0.325, "mean_absolute_difference_as_percent_of_the_mean_size": 24.0, "mean_absolute_difference_in_changes_between_members_as_percent_of_their_mean_size": 77.8}, "TASK against HSE06": {"on_each_member's_sign": {"agree": 2, "disagree": 0}, "on_each_pair's_order": {"agree": 1, "disagree": 0}, "mean_difference": -0.07, "mean_absolute_difference_as_percent_of_the_mean_size": 5.2, "mean_absolute_difference_in_changes_between_members_as_percent_of_their_mean_size": 88.9}, "r²SCAN against HSE06": {"on_each_member's_sign": {"agree": 2, "disagree": 0}, "on_each_pair's_order": {"agree": 1, "disagree": 0}, "mean_difference": -0.275, "mean_absolute_difference_as_percent_of_the_mean_size": 20.3, "mean_absolute_difference_in_changes_between_members_as_percent_of_their_mean_size": 55.6}}}]}